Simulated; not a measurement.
{"formula": "In3GaO6", "space_group": "R-3", "property": "point defect", "of": {"defect": "Mg on Ga's site", "site": ["Ga", "3a", 0, 0, 0]}, "method": {"name": "HSE06 supercell at one k-point, with the atoms held where r²SCAN left them after a search in PBEsol, and corrected for its size", "program": "VASP 6.6.1, with our DFT code for the band gap and the permittivities, and pydefect 0.10.1 for the correction", "known_error": "Only two deep acceptors' levels were checked, which were 0.06 and 0.13 eV deeper than measured; it binds localised holes less deeply than our study in r²SCAN, by up to 2 eV in the widest gaps."}, "notes": ["This Mg has no valence electron left to give once the defect's charge is −1, so at +1 the further holes are on the host's atoms, some of which may have formed a new bond. Only the nearest neighbours are listed, so longer bonds may be left out.", "The remaining notes are on the crystal's structure and ground state.", "The gap of an oxide of Zn, Cd, In or tetravalent Sn in r²SCAN is often half the real one."], "caution": "Some of these results are doubtful; see the notes after them.", "values": {"host_band_gap_eV": 3.0, "stable_charges": null, "transition_levels": [{"charges": "+1/-1", "above_valence_band_eV": null, "below_conduction_band_eV": null}]}, "structure": {"cell": {"a": 8.94, "c": 10.578}, "sites": [["In", "18f", 0.0426, 0.2667, 0.2067], ["Ga", "3a", 0, 0, 0], ["Ga", "3b", 0, 0, 0.5], ["O", "18f", 0.0241, 0.2036, 0.4026], ["O", "18f", 0.0268, 0.185, 0.883]], "relaxed_in": "r²SCAN", "starting_structure": "a calculated one from the Alexandria database"}, "ground_state": {"method": "r²SCAN", "program": "our DFT code", "energy_above_hull_meV_per_atom": 20, "magnetic_order": "none"}, "notes_on_the_results": {"notes": ["Charges from +1 to −1 were calculated, in a supercell of 80 atoms whose images lie 10.6 Å apart. There, at one mean-value k-point, away from Γ, VASP relaxed eight defect structures with PBEsol, and then, with r²SCAN, the best at each charge that the defect held. A relaxation stops, often at its first step in the second functional, once it is predicted to gain under 4 meV more in the first or 8 meV in the second, and that gain is counted. One that runs out of steps may have up to 50 meV left. The size correction (after Kumagai and Oba) uses a static permittivity of 10.4 to 11.8 by axis. Of two sites it is on the one that is lowest at a charge of −1, by 0.01 eV in PBEsol. Its other charges were started only there, and on another site its levels may differ.", "VASP then ran HSE06 on three of the defect's structures and on the perfect cell, with the atoms held. Those are the states that were stable in r²SCAN or might become so, and the hybrid hasn't tested any other charge. The valence-band top is the perfect cell's highest level, moved by r²SCAN's step from its k-point to the true top, and the gap of 3.0 eV is HSE06's by our DFT code.", "As the Fermi level rises through the gap, the defect's charge seems to go from +1 to −1. (+1/−1) isn't settled: at a charge of 0, the study in r²SCAN, with self-interaction taken out, traps its hole, and the hybrid binds it less than that study does, and by under 0.6 eV if at all, on a structure from that study. Whatever that state's energy, the charges +1 and −1 cross 0.44 eV above the valence-band top and 2.55 eV below the conduction-band bottom, so the acceptor level is at least that deep. The charge of +1 may not be stable at all, since the state at a charge of 0 may lie lower.", "Counting from the valence-band top, the study from r²SCAN's energies, in the same gap, has (+1/0) unsettled at 0.05 eV; (0/−1) at 0.74 eV. That study's energy at a charge of 0 isn't plain r²SCAN's, whose self-interaction tends to spread a carrier. The trapped hole's energy is taken from its orbital, as calculated in the same structure without that carrier.", "At a charge of −1, it has 6 O at 2.04 Å, where Ga had 6 O at 1.98 Å. At a charge of +1, it has 6 O at 1.94 to 2.06 Å, where Ga had 6 O at 1.98 Å.", "At a charge of +1, HSE06 leaves a force of 1.0 eV/Å, net of any in the perfect cell, on an atom, so that state might gain up to some tenths of an eV by relaxing. With self-interaction taken out, the study in r²SCAN traps a hole 0.74 eV from the valence-band top, at a charge of 0. Methods can differ by half an eV or more on such a carrier, even on one structure.", "These further numbers aren't settled. A state at a charge of 0 isn't counted, since a carrier is bound less than in r²SCAN with its self-interaction taken out. If it is counted, then by HSE06's own states, at +1, 0 and −1, the metastable (0/−1) lies 0.43 eV above the valence-band top.", "HSE06 often makes so wide a gap too narrow, by a few tenths of an eV or, in the widest, by over 2 eV, so levels may lie further from one edge or both than is given, and one just inside the true gap may be missed."]}, "run_times": {"this_property": ["Our DFT code, r²SCAN single point (20 atoms, 54 k-points): 14 s on 4 vCPUs (Intel Xeon).", "Our DFT code, HSE06 single point with band energies (20 atoms, 54 k-points, bands at 2 k-points): 84 s on 16 vCPUs (AMD EPYC).", "Our DFT code, r²SCAN single point with band energies (20 atoms, 81 k-points, bands at 4 k-points): 14 s on 4 vCPUs (AMD EPYC).", "Our DFT code, r²SCAN DFPT Γ-point phonons, permittivity and Born charges with their ground state (20 atoms, 54 k-points, further k-points of its own for the field's response): 79 s on 16 vCPUs (AMD EPYC).", "pydefect, finite-size charge corrections, 15 runs: 2 to 4 s each on 4 vCPUs, summing to 38 s.", "Its runs, timed or not, include those on the perfect crystal, and the semilocal search for the defect's structures."]}}